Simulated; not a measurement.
{"formula": "HgRuCl6", "space_group": "C2/m", "property": "effective masses", "method": {"name": "r²SCAN+rVV10 without spin–orbit coupling or phonons, as the bare bands' conductivity masses, averaged over each edge's carriers at 300 K", "program": "The DFT code and BoltzTraP2 26.3.1"}, "notes": ["A carrier's mass is the harmonic mean over directions.", "The distance to the next band is the least at one k-point, among the states within 0.1 eV of the edge.", "The masses are averaged over magnetic domains.", "Spin–orbit coupling on its heavy atoms can change the masses markedly.", "The moments are held in their order, which a real crystal may have lost at 300 K. Another order, even of nearly the same energy, can halve or double a heavy mass.", "Values are capped at 50 mₑ. A heavier mass is only rough, and the interpolation's noise can make it far too light.", "The remaining notes are on the crystal's structure and ground state.", "Without a U, the gap in r²SCAN+rVV10 of a compound with moments on an open d shell can be several times too narrow.", "The magnetic orders were compared without spin–orbit coupling, which is strong on Ru, and can change which is lowest.", "r²SCAN+rVV10 can choose the wrong magnetic order, or give one to a crystal that really has none."], "caution": "Some of these results are doubtful; see the notes after them.", "values": {"electron_mass_mₑ": 11, "electron_masses_by_direction_mₑ": {"along [101]": 6.4, "along [10−1]": 14, "along b": 27}, "electron_mass_within_layers_mₑ": 8.7, "electron_density_of_states_mass_mₑ": 10, "effective_density_of_conduction_states_at_300_K_per_cm3": 8.1e+20, "distance_to_the_next_conduction_band_of_its_spin_eV": 0.0, "hole_mass_mₑ": 1.7, "hole_masses_by_direction_mₑ": {"along [101]": 0.57, "along b": 31, "at 2° from [10−1]": "over 50"}, "hole_mass_within_layers_mₑ": 1.1, "hole_density_of_states_mass_mₑ": 6.6, "effective_density_of_valence_states_at_300_K_per_cm3": 4.3e+20, "distance_to_the_next_valence_band_of_its_spin_eV": 0.4}, "structure": {"cell": {"a": 6.457, "b": 10.317, "c": 6.315, "beta": 109.74}, "sites": [["Hg", "2a", 0, 0, 0], ["Ru", "2d", 0, 0.5, 0.5], ["Cl", "4i", 0.276, 0, 0.7112], ["Cl", "8j", 0.2208, 0.3403, 0.7352]], "relaxed_in": "r²SCAN+rVV10", "starting_structure": "a calculated one from the Alexandria database"}, "ground_state": {"method": "r²SCAN+rVV10", "program": "dft", "energy_above_hull_meV_per_atom": 19, "magnetic_order": "antiferromagnetic"}, "notes_on_the_results": {"notes": ["Holes: 0.57 mₑ along [101], 30.9 along b and 74 at 2° from [10−1], with a harmonic mean of 1.66. Within the layers the mass runs from 0.57 mₑ along [101] to 74 at 2° from [10−1], with a harmonic mean of 1.12. Their density-of-states mass, with all bands and valleys, is 6.62 mₑ. At the edge's own wavevector, the next band of its spin lies 0.57 eV lower. Among the states within 0.1 eV of the edge, that vertical distance falls to about 0.40 eV.", "HSE06 puts a band edge in another valley, so the masses may differ from these.", "The gap of these bands, 0.83 eV, is well under HSE06's, 2.06, so their edges may be other states than the real ones, or have other shapes.", "The magnetic cell is twice as large as the crystal's primitive cell. That folds the bands, so the next band can be the same one, brought from another wavevector."], "on_the_method": {"known_error": "We have no test on magnets or on bands as narrow as its electrons', whose masses depend strongly on the functional, and whose real carriers often hop as small polarons."}}, "run_times": {"this_property": ["r²SCAN+rVV10 single point with band energies, 6 runs (16 atoms, 108 k-points, spin-polarised): from 20 s (bands at 71 k-points) to 2.2 min (bands at 320 k-points) on 16 vCPUs, summing to 5.2 min.", "BoltzTraP2, band interpolation and Boltzmann transport (16 atoms, 10 bands, 594 irreducible k-points): 8 s on 4 vCPUs (AMD EPYC).", "Together these used 84 vCPU-minutes."]}}